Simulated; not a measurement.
{"formula": "Co3Ni", "space_group": "P6_3/mmc", "property": "orbital make-up of the electronic states", "method": {"name": "r²SCAN, with Löwdin's projections of the states", "program": "our DFT code", "known_error": "In our tests on 61 crystals, our DFT code and VASP agreed within 0.05 eV on a centre and 1 point on a share nine times in ten, but another choice of orbitals often changes a share by 10 to 60% of itself, and typically moves a centre by 0.1 eV, or by 0.3 for an early metal's d and 0.7 for a metal's p."}, "notes": ["Our DFT code projects the states on free atoms' orbitals, made orthogonal by Löwdin's method, and our own script averages over energy, so counts and shares are approximate.", "A shell's centre is the mean energy of the middle 80% of its filled states, over all its element's atoms, and its marks are the means around their 10% and 90% points. Its count includes its share of the bonds, so a formally empty shell has one too.", "Energies are from the Fermi level, and states are counted down to −12 eV. A shell may have gaps between its marks, so its centre is a mean and needn't be a level. Weight in a distant band can pull a mark far out, and the centre too.", "Densities of states are of both spins, and are converged to about 5%, except beside narrow peaks and in dips. Those at the Fermi level are averaged over about 0.1 eV, so beside a steep edge they take in its tail.", "The rest of the states lies in shells that aren't named, such as most elements' outer s, or in no orbital, as between the atoms. Most metals' empty p shells aren't projected on, so their neighbours' counts and shares take in part of that weight.", "The remaining notes are on the crystal's structure and ground state.", "r²SCAN can give a metal moments that are too large, or that the real one lacks, and can choose the wrong order."], "values": {"filled_shells": {"Co 3d": {"electrons_per_atom": 7.8, "centre_eV": -2.77, "lower_mark_eV": -4.9, "upper_mark_eV": -0.9}, "Ni 3d": {"electrons_per_atom": 8.8, "centre_eV": -2.25, "lower_mark_eV": -4.3, "upper_mark_eV": -0.8}}, "states_at_the_fermi_level_per_eV_per_atom": 0.5, "mean_states_per_eV_per_atom_in_ranges_from_the_fermi_level": {"−1.5 to 0 eV": 1.55, "−0.3 to 0 eV": 0.82, "0 to 0.3 eV": 0.44, "0 to 1.5 eV": 1.08}, "shares_at_the_fermi_level_percent": {"Co 3d": 63, "Ni 3d": 19, "the rest": 18}, "states_at_the_fermi_level_per_eV_per_atom_of_its_element": {"Co 3d": 0.42, "Ni 3d": 0.37}}, "structure": {"cell": {"a": 4.948, "c": 3.999}, "sites": [["Co", "6h", 0.835, 0.67, 0.25], ["Ni", "2c", "1/3", "2/3", 0.25]], "relaxed_in": "r²SCAN", "starting_structure": "a calculated one from the Materials Project"}, "ground_state": {"method": "r²SCAN", "program": "our DFT code", "energy_above_hull_meV_per_atom": 0, "magnetic_order": "ferromagnetic"}, "notes_on_the_results": {"notes": ["Within 1.5 eV of the Fermi level the density of states, per eV and atom and averaged over about 0.1 eV, is highest (3.34) at −1.35 eV. It stays above half of that from −1.88 to −1.12 eV. Within 1.5 eV of the Fermi level it is lowest (0.41) at +0.10 eV."]}, "run_times": {"this_property": ["Our DFT code, r²SCAN single point with density of states (8 atoms, 576 k-points, 3,825-point k-mesh for the density of states, spin-polarised): 23 s on 16 vCPUs (AMD EPYC)."]}}